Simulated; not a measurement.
{"formula": "Mg14ZrAl", "space_group": "Amm2", "property": "electric field gradients and quadrupole couplings", "method": {"name": "r²SCAN", "program": "dft", "known_error": "In our tests on 74 crystals, 83 quadrupole couplings of various elements lay typically 10% from the measured ones, and within 25% four times in five, though small ones can be far off."}, "notes": ["The gradients are for atoms at rest. Vzz is the tensor's principal value of largest size. A coupling is the size of eQVzz/h, for the isotope's tabulated quadrupole moment Q (Stone, IAEA, INDC(NDS)-0833, 2021). A site's number counts its element's sites in the structure's order."], "caution": "Some of these results are doubtful; see the notes after them.", "structure": {"cell": {"a": 10.164, "b": 6.199, "c": 11.13}, "sites": [["Mg", "2a", 0, 0, 0.0007], ["Mg", "2a", 0, 0, 0.5], ["Mg", "4c", 0.2485, 0, 0.6616], ["Mg", "4c", 0.2588, 0, 0.1592], ["Mg", "4d", 0, 0.2477, 0.2499], ["Mg", "4e", 0.5, 0.247, 0.7537], ["Mg", "8f", 0.2531, 0.2475, 0.4141], ["Zr", "2b", 0.5, 0, 0.5046], ["Al", "2b", 0.5, 0, 0.9964]], "relaxed_in": "r²SCAN", "starting_structure": "a calculated one from the Alexandria database"}, "values": {"sites": {"Mg1": {"Vzz_1e21_V_per_m2": 0.38, "asymmetry": 0.47, "isotope": "25Mg", "quadrupole_coupling_size_MHz": 1.84, "highest_NQR_line_MHz": 0.53}, "Mg2": {"Vzz_1e21_V_per_m2": 0.45, "asymmetry": 0.07, "isotope": "25Mg", "quadrupole_coupling_size_MHz": 2.15, "highest_NQR_line_MHz": 0.644}, "Mg3": {"Vzz_1e21_V_per_m2": -0.67, "asymmetry": 0.27, "isotope": "25Mg", "quadrupole_coupling_size_MHz": 3.24, "highest_NQR_line_MHz": 0.957}, "Mg4": {"Vzz_1e21_V_per_m2": 0.08, "asymmetry": 0.83, "isotope": "25Mg", "quadrupole_coupling_size_MHz": 0.366, "highest_NQR_line_MHz": 0.1}, "Mg5": {"Vzz_1e21_V_per_m2": 0.31, "asymmetry": 0.09, "isotope": "25Mg", "quadrupole_coupling_size_MHz": 1.49, "highest_NQR_line_MHz": 0.445}, "Mg6": {"Vzz_1e21_V_per_m2": -1.62, "asymmetry": 0.12, "isotope": "25Mg", "quadrupole_coupling_size_MHz": 7.78, "highest_NQR_line_MHz": 2.33}, "Mg7": {"Vzz_1e21_V_per_m2": -0.68, "asymmetry": 0.24, "isotope": "25Mg", "quadrupole_coupling_size_MHz": 3.27, "highest_NQR_line_MHz": 0.971}, "Zr": {"Vzz_1e21_V_per_m2": 2.7, "asymmetry": 0.41, "isotope": "91Zr", "quadrupole_coupling_size_MHz": 11.5, "highest_NQR_line_MHz": 3.35}, "Al": {"Vzz_1e21_V_per_m2": -2.88, "asymmetry": 0.05, "Vzz_axis": "along b (towards a neighbouring Zr)", "isotope": "27Al", "quadrupole_coupling_size_MHz": 10.2, "highest_NQR_line_MHz": 3.06}}}, "ground_state": {"method": "r²SCAN", "program": "dft", "energy_above_hull_meV_per_atom": 68, "magnetic_order": "none"}, "notes_on_the_results": {"notes": ["By Löwdin's projections, Al's p orbital along the axis of Vzz holds 1.19 electrons, and the two across it 1.11 each on average. These counts move charge from anions to cations, so they compare only between sites with like neighbours, and to about 0.03 electron. In our tests an imbalance of under 0.2 electron followed the gradient poorly.", "At Mg1, Mg2, Mg3, Mg4, Mg5, Mg6, Mg7 and Zr, a coarser mesh of k-points may change the gradient by up to a quarter, or by 0.04 × 10²¹ V/m² where it is small.", "Where the asymmetry is near 1, Vzz's sign and axis say little.", "The remaining notes are on the crystal's structure and ground state.", "Learned potentials relaxed some other structures of this formula and put them higher, and DFT didn't calculate them, so one may still be lower."]}, "run_times": {"this_property": ["r²SCAN single point with electric field gradients, 2 runs (16 atoms): 15 s (288 k-points) and 29 s (648 k-points) on 16 vCPUs (AMD EPYC).", "r²SCAN single point (16 atoms, 648 k-points): 41 s on 16 vCPUs (AMD EPYC).", "Together these used 23 vCPU-minutes."]}}